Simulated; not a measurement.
{"formula": "Y5RhPd2", "space_group": "Pbam", "property": "plasma frequency and Fermi velocity", "method": {"name": "r²SCAN", "program": "The DFT code and BoltzTraP2 26.3.1", "known_error": "In our tests on 28 metals, its plasma frequencies missed the measured ones by 13% in the median and were mostly too high, most of all in the magnets Fe and FeSn, at 1.7 and 2.6 times the measured."}, "notes": ["BoltzTraP2 interpolated the bands from 648 irreducible k-points. The sums over the Fermi surface are at 300 K, without spin–orbit coupling. The plasma frequency is Drude's, unscreened. All electrons are taken to have one mean free path λ, which isn't calculated. Correlations that make electrons heavier are left out."], "values": {"plasma_frequency_eV": 2.52, "rms_fermi_velocity_1e5_m_per_s": 2.87, "resistivity_times_mean_free_path_1e-16_ohm_m2": 24.1, "lowest_plasma_frequency_eV": 1.97, "highest_plasma_frequency_eV": 3.3, "resistivity_times_mean_free_path_along_best_axis_1e-16_ohm_m2": 15.0, "resistivity_times_mean_free_path_along_worst_axis_1e-16_ohm_m2": 36.1}, "structure": {"cell": {"a": 7.865, "b": 11.943, "c": 4.244}, "sites": [["Y", "2a", 0, 0, 0], ["Y", "4g", 0.1611, 0.2996, 0], ["Y", "4h", 0.1776, 0.5885, 0.5], ["Rh", "2c", 0, 0.5, 0], ["Pd", "4h", 0.0466, 0.8289, 0.5]], "relaxed_in": "r²SCAN", "starting_structure": "a calculated one from the Alexandria database"}, "ground_state": {"method": "r²SCAN", "program": "dft", "energy_above_hull_meV_per_atom": 35, "magnetic_order": "none"}, "notes_on_the_results": {"notes": ["The plasma frequency is 3.30 eV along c, 2.08 along b and 1.97 along a, with a root mean square of 2.52. On their own k-mesh, these sums have 0.74 states per eV and atom at the Fermi level.", "The resistivity times λ is 15.0 × 10⁻¹⁶ Ω m² along c, 33.0 along b and 36.1 along a, with a harmonic mean of 24.1."]}, "run_times": {"this_property": ["r²SCAN single point with band energies, 7 runs (16 atoms, 112 k-points): from 15 s (bands at 252 k-points) to 44 s (bands at 648 k-points) on 16 vCPUs, summing to 3.0 min.", "BoltzTraP2, band interpolation and Boltzmann transport, 4 runs (16 atoms, 12 bands): from 3 s (45 irreducible k-points) to 5 s (648 irreducible k-points) on 4 vCPUs (Intel Xeon), summing to 15 s.", "Together these used 49 vCPU-minutes."]}}